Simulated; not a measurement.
{"formula": "Y2Zn5Al", "space_group": "Cmcm", "property": "electric field gradients and quadrupole couplings", "method": {"name": "r²SCAN", "program": "dft", "known_error": "In our tests on 74 crystals, 83 quadrupole couplings of various elements lay typically 10% from the measured ones, and within 25% four times in five, though small ones can be far off."}, "notes": ["The gradients are for atoms at rest. Vzz is the tensor's principal value of largest size. A coupling is the size of eQVzz/h, for the isotope's tabulated quadrupole moment Q (Stone, IAEA, INDC(NDS)-0833, 2021). A site's number counts its element's sites in the structure's order."], "caution": "Some of these results are doubtful; see the notes after them.", "values": {"sites": {"Y1": {"Vzz_1e21_V_per_m2": -5.67, "asymmetry": 0.66}, "Y2": {"Vzz_1e21_V_per_m2": 2.72, "asymmetry": 0.54}, "Zn1": {"Vzz_1e21_V_per_m2": 3.98, "asymmetry": 0.07, "isotope": "67Zn", "quadrupole_coupling_size_MHz": 11.7, "highest_NQR_line_MHz": 3.52}, "Zn2": {"Vzz_1e21_V_per_m2": 3.94, "asymmetry": 0.41, "isotope": "67Zn", "quadrupole_coupling_size_MHz": 11.6, "highest_NQR_line_MHz": 3.38}, "Zn3": {"Vzz_1e21_V_per_m2": 3.64, "asymmetry": 0.05, "isotope": "67Zn", "quadrupole_coupling_size_MHz": 10.7, "highest_NQR_line_MHz": 3.22}, "Al": {"Vzz_1e21_V_per_m2": 0.37, "asymmetry": 0.43, "Vzz_axis": "along a", "isotope": "27Al", "quadrupole_coupling_size_MHz": 1.31, "highest_NQR_line_MHz": 0.38}}}, "structure": {"cell": {"a": 4.296, "b": 15.812, "c": 8.832}, "sites": [["Y", "4a", 0, 0, 0], ["Y", "4c", 0, 0.2005, 0.25], ["Zn", "4c", 0, 0.3975, 0.25], ["Zn", "8f", 0, 0.1879, 0.6077], ["Zn", "8f", 0, 0.3508, 0.5202], ["Al", "4c", 0, 0.5549, 0.25]], "relaxed_in": "r²SCAN", "starting_structure": "a calculated one from the Alexandria database"}, "ground_state": {"method": "r²SCAN", "program": "dft", "energy_above_hull_meV_per_atom": 14, "magnetic_order": "none"}, "notes_on_the_results": {"notes": ["At Al, a coarser mesh of k-points changes the gradient by 8%.", "By Löwdin's projections, Al's p orbital along the axis of Vzz holds 1.01 electrons, and the two across it 1.06 each on average. These counts move charge from anions to cations, so they compare only between sites with like neighbours, and to about 0.03 electron. In our tests an imbalance of under 0.2 electron followed the gradient poorly.", "At Y1, Y2, Zn1, Zn2 and Zn3, a coarser mesh of k-points may change the gradient by up to a quarter, or by 0.04 × 10²¹ V/m² where it is small."]}, "run_times": {"this_property": ["r²SCAN single point with electric field gradients, 2 runs (16 atoms): 16 s (288 k-points) and 21 s (600 k-points) on 16 vCPUs (AMD EPYC).", "r²SCAN single point (16 atoms, 288 k-points): 20 s on 16 vCPUs (AMD EPYC).", "Together these used 15 vCPU-minutes."]}}